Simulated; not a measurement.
{"material": "amorphous Ge₂₈Ga₂₆Se₄₆", "family": "selector and phase-change alloys", "design": {"base": "Se", "second": "Ge", "second_percent": 28, "third": "Ga", "third_percent": 26, "fourth": null, "fourth_percent": 0}, "nominal_atomic_percent": {"Ga": 26.0, "Ge": 28.0, "Se": 46.0}, "method": "One cell of this glass, which learned potentials quenched from the melt and DFT then relaxed. One cell's values scatter about the glass's. The melts were cooled under a load, which was chosen to bring six trial glasses near their measured densities. So fast a quench leaves more disorder than a real glass has, and the composition may really crystallise or unmix. VASP then calculated the cells in r²SCAN+rVV10 at one k-point, without spin. A cell counts as relaxed if no force is over 0.15 eV/Å. A learned potential proposes how the ions follow a strain or a field, and directions in which it slides are pinned. That can leave one cell's modulus a fifth too high. The moduli are Voigt's averages, an upper bound. Neighbours are counted within 0.4 Å of the sum of their covalent radii but not across four-membered rings, and their means are over the atoms. The mean bond length averages each kind of bond's median. The formation energy is from the elements' crystals and molecules, whose runs had their own cutoff and k-meshes, with no correction. The electrons' responses are plain r²SCAN's. The spectrum is of independent electrons on a finer mesh, with the empty bands raised by HSE06's shift. Tauc's line is fitted where α is 100,000 to 400,000 per cm. The index is at 1550 nm, from that spectrum alone. The index leaves out the defects' absorption, below the Tauc gap or under 0.25 eV in r²SCAN. A nearly gapless cell's index can be a fifth from the others'.", "check_against_measurements": {"summary": "Against measurements on chalcogenide films and glasses, this method's mean error, and its root-mean-square error in a change, were: density 3% low and 4% (32 cases, and 1 with no value); Young's modulus 14% low and 20% (32 cases); index 7% high and 11% (18 cases); dielectric constant κ 4% high and 24% (8 cases, and 2 with no value); Tauc gap 22% low and 29% (27 cases). Over amorphous materials of all sorts, they were 1% high and 2% for 50 bond lengths, and 1% high and 13% for 53 coordination numbers. Between like materials the Tauc gap did no better than predicting no change. There were too few cases to judge dielectric constant κ. No formation energy or thermal conductivity was compared.", "properties": {"density": {"bar": "met", "least_change_taken_as_resolved": "10%"}, "Young's modulus": {"bar": "missed, with an error in a change of 20%, against a bar of 13% and 44% for predicting no change", "least_change_taken_as_resolved": "22%"}, "refractive index": {"bar": "missed, with an error in a change of 11%, against a bar of 3.5% and 22% for predicting no change", "least_change_taken_as_resolved": "13%"}, "mean bond length": {"bar": "missed, with an error in a change of 2.7% among films, against a bar of 2% and 22% for predicting no change", "least_change_taken_as_resolved": "4%"}, "mean coordination number": {"bar": "missed, with an error in a change of 13% (15% among films), against a bar of 10% and 69% for predicting no change", "least_change_taken_as_resolved": "17%"}}, "failed": {"Tauc gap, between like materials": "an error in a change of 29%, against a bar of 9% and 24% for predicting no change"}}, "atoms_in_the_cell": {"Ga": 26, "Ge": 28, "Se": 46}, "density_g_per_cm3": 5.017, "youngs_modulus_gpa": 47.999, "mean_coordination": 3.36, "mean_bond_length_angstrom": 2.475, "formation_energy_ev_per_atom": -0.322, "bulk_modulus_gpa": 34.378, "shear_modulus_gpa": 18.937, "failures": [], "structure_from_the_learned_potential": {"cubic_cell_side_angstrom": 13.624, "positions_angstrom": {"Ga": [[8.693, 9.048, 9.465], [4.161, 9.046, 3.365], [1.618, 10.152, 0.874], [2.208, 2.834, 1.75], [12.14, 13.004, 4.039], [11.138, 11.451, 6.472], [6.122, 3.446, 6.483], [3.816, 5.756, 8.276], [3.141, 4.225, 5.135], [0.34, 4.889, 7.74], [11.938, 4.655, 1.033], [8.626, 13.099, 4.209], [13.27, 4.743, 4.198], [12.178, 11.475, 10.316], [5.713, 13.432, 10.305], [10.477, 6.647, 3.471], [0.909, 12.215, 7.211], [1.29, 9.041, 9.101], [11.61, 4.198, 10.828], [7.022, 4.876, 3.392], [2.428, 12.514, 3.666], [9.006, 10.595, 6.894], [9.535, 11.479, 12.364], [7.041, 7.624, 5.733], [1.91, 13.019, 10.5], [5.845, 1.22, 1.504]], "Ge": [[1.466, 2.719, 9.599], [5.42, 11.275, 8.943], [3.556, 7.488, 11.993], [9.472, 12.983, 1.884], [8.289, 5.401, 10.142], [8.811, 2.731, 13.037], [3.84, 3.649, 9.604], [1.686, 6.484, 1.422], [12.446, 9.196, 7.042], [5.428, 4.649, 13.155], [4.625, 4.892, 3.295], [9.192, 4.298, 7.962], [4.204, 13.293, 0.469], [7.958, 0.63, 0.371], [5.562, 7.028, 0.222], [12.125, 7.533, 5.134], [7.482, 8.266, 1.456], [3.944, 10.865, 0.345], [4.044, 6.922, 2.137], [5.975, 2.283, 9.997], [5.637, 11.348, 6.235], [7.106, 3.768, 11.573], [4.603, 3.304, 1.445], [9.092, 6.547, 0.098], [6.69, 8.993, 12.539], [13.123, 13.059, 0.031], [8.069, 7.019, 3.578], [6.5, 0.691, 3.807]], "Se": [[12.924, 7.773, 8.99], [11.797, 10.685, 4.25], [9.62, 10.787, 1.013], [1.262, 9.862, 6.801], [0.723, 13.494, 5.112], [10.555, 9.663, 10.981], [12.968, 10.754, 0.75], [1.966, 10.14, 3.399], [8.456, 4.345, 1.197], [0.876, 10.78, 10.896], [7.963, 11.304, 8.999], [3.413, 4.728, 11.809], [1.274, 3.006, 4.054], [3.457, 7.95, 9.405], [11.206, 13.136, 11.792], [0.324, 4.873, 10.247], [3.769, 0.387, 11.82], [9.089, 8.141, 7.212], [11.175, 4.121, 3.233], [10.231, 6.179, 11.394], [4.49, 13.106, 4.923], [4.87, 9.012, 5.746], [12.377, 12.721, 8.216], [7.002, 7.574, 10.339], [0.537, 6.935, 3.639], [7.691, 10.917, 4.883], [0.695, 4.413, 0.448], [10.444, 0.294, 5.559], [10.563, 2.785, 9.324], [11.68, 0.496, 1.923], [0.531, 2.524, 7.458], [11.321, 7.031, 1.084], [2.815, 13.119, 8.313], [7.356, 12.685, 12.245], [2.17, 6.05, 6.544], [3.964, 2.575, 6.639], [4.495, 10.113, 11.768], [7.505, 2.359, 8.106], [5.66, 10.415, 2.027], [11.347, 2.977, 12.977], [7.595, 2.872, 4.636], [6.075, 5.807, 7.188], [2.049, 0.194, 1.611], [0.444, 1.199, 11.094], [1.198, 7.976, 13.25], [12.088, 5.285, 6.301]]}}, "structure_relaxed_by_dft": {"cubic_cell_side_angstrom": 13.527, "positions_angstrom": {"Ga": [[8.672, 8.969, 9.453], [4.162, 8.863, 3.363], [1.726, 9.96, 0.706], [2.133, 2.871, 1.737], [12.023, 12.915, 4.114], [11.041, 11.416, 6.535], [6.198, 2.532, 5.845], [3.936, 5.788, 8.113], [3.127, 4.333, 5.052], [0.29, 4.842, 7.631], [11.899, 4.699, 0.952], [8.414, 13.196, 4.356], [13.068, 4.795, 4.194], [12.119, 11.352, 10.366], [5.636, 13.3, 10.388], [10.357, 6.781, 3.351], [0.928, 12.165, 7.234], [1.345, 8.983, 9.115], [11.51, 4.046, 10.631], [7.018, 5.151, 3.455], [2.305, 12.288, 3.653], [8.917, 10.575, 6.927], [9.397, 11.324, 12.399], [6.975, 7.545, 5.887], [1.921, 12.977, 10.502], [5.812, 1.191, 1.749]], "Ge": [[1.476, 2.679, 9.452], [5.302, 11.138, 9.107], [3.603, 7.151, 11.81], [9.335, 12.976, 2.046], [8.177, 5.322, 9.799], [8.701, 2.82, 12.941], [3.872, 3.49, 9.021], [1.402, 6.616, 1.331], [12.325, 9.161, 7.097], [5.327, 4.478, 12.956], [4.637, 4.908, 3.202], [9.05, 4.005, 7.694], [4.192, 13.195, 0.614], [7.894, 0.733, 0.485], [5.458, 6.886, 13.522], [11.919, 7.487, 5.228], [7.459, 8.884, 1.626], [4.035, 10.773, 0.289], [3.938, 6.87, 1.935], [5.926, 2.165, 9.743], [5.527, 11.163, 6.317], [7.039, 3.692, 11.317], [4.539, 3.239, 1.423], [9.083, 6.689, 13.26], [7.135, 8.561, 12.562], [13.077, 12.883, 0.061], [7.973, 7.407, 3.609], [6.242, 0.812, 4.13]], "Se": [[12.839, 7.78, 9.058], [11.67, 10.599, 4.3], [9.502, 10.678, 1.235], [1.278, 9.807, 6.813], [0.709, 13.392, 5.118], [10.494, 9.559, 11.06], [12.951, 10.549, 0.751], [1.941, 9.921, 3.28], [8.264, 4.648, 0.952], [0.961, 10.742, 10.922], [7.885, 11.232, 9.054], [3.339, 4.694, 11.588], [1.22, 3.072, 4.035], [3.564, 7.898, 9.399], [11.083, 12.982, 11.853], [0.324, 4.814, 10.117], [3.735, 0.463, 11.896], [9.118, 8.112, 7.211], [11.002, 4.229, 3.118], [10.182, 6.104, 11.051], [4.325, 12.802, 4.899], [4.765, 8.835, 5.784], [12.309, 12.649, 8.29], [6.924, 7.447, 10.043], [0.367, 7.008, 3.909], [7.623, 10.899, 4.934], [0.702, 4.304, 0.327], [10.363, 0.381, 5.624], [10.417, 2.58, 9.211], [11.608, 0.437, 1.949], [0.457, 2.469, 7.344], [11.263, 7.09, 0.92], [2.844, 13.1, 8.32], [7.271, 12.601, 12.354], [2.13, 6.075, 6.512], [3.88, 2.578, 6.554], [4.864, 9.998, 11.758], [7.446, 1.944, 7.853], [5.628, 10.501, 2.197], [11.19, 2.98, 12.854], [8.112, 3.341, 4.508], [6.074, 5.568, 6.952], [1.997, 0.171, 1.662], [0.426, 1.246, 11.017], [1.451, 7.876, 12.724], [11.831, 5.216, 6.358]]}}, "run_times": ["melt and quench on a learned NEP in LAMMPS, and an anneal on PET-MAD-S 1.6, 6 runs (100 atoms): 1,134 to 1,376 s each on 4 vCPUs (AMD EPYC).", "r²SCAN+rVV10 relaxation in VASP, 6 runs (100 atoms): 619 to 1,155 s each on 16 vCPUs (AMD EPYC, Intel Xeon).", "r²SCAN response to a field in VASP, 3 runs (100 atoms): 1,543 to 2,478 s each on 16 vCPUs (AMD EPYC).", "r²SCAN+rVV10 force constants in VASP, 3 runs (100 atoms): 629 to 851 s each on 16 vCPUs (AMD EPYC).", "r²SCAN+rVV10 elastic constants in VASP, 6 runs (100 atoms): 654 to 1,110 s each on 16 vCPUs (AMD EPYC, Intel Xeon).", "HSE06 levels in VASP, 4 runs (100 atoms): 163 to 248 s each on 16 vCPUs (AMD EPYC).", "r²SCAN optical spectrum in VASP, 4 runs (100 atoms): 408 to 482 s each on 16 vCPUs (AMD EPYC, Intel Xeon).", "r²SCAN response to a field in VASP, with no result: 8,606 s on 16 vCPUs (AMD EPYC)."]}